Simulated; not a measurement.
{"step": "Mo(Cp)* + H* → Mo* + CpH*", "abbreviations": {"CpH": "cyclopentadiene, C5H6", "Cp": "cyclopentadienyl, C5H5"}, "face": "tetragonal MoSi₂(112)", "about": "Part of a network of reactions for the thermal atomic layer deposition of MoSi2 on itself. The slab was cut from the crystal at rev-vdW-DF2's lattice (a = 3.215, c = 7.867 Å), and is 8.3 Å thick, with its lowest 57% of atoms held and Si outermost. In rev-vdW-DF2 it had the lowest surface energy of 19 endings of 9 low-index faces that aren't polar, each in its smallest cell, at chemical potentials midway between those of the film's equilibria with its two neighbouring solids. In rev-vdW-DF2's tests of this slab with Cl, CO and an adatom, a finer k-mesh than the energies' moved an energy of adsorption by up to 0.02 eV (1.8%), a wider cell (where the site was the same) by 0.03 eV (2.3%), and more held layers by 0.09 eV (7.4%), where the percentages are of those energies' mean size. Its outer atoms shift off their symmetric places, in patterns that lie within 0.02 eV a cell of one another. The film is taken to be this form of the crystal, though it may grow in another, or be amorphous.", "method": "Plane-wave PAW DFT in our DFT code. rev-vdW-DF2 made the structures and vibrations, from starts that learned potentials proposed, and r²SCAN+rVV10, optB88-vdW and RPBE are single points on those structures. optB88-vdW is close kin to rev-vdW-DF2, so their agreement shows little, and RPBE has no dispersion, so it binds large fragments too weakly. A star marks what is adsorbed. Each fragment is alone in its cell on a clean face, where a film that grows is crowded and rough. Energies are electronic, with no zero-point energy unless they say so. The slab is Mo24Si60, with its lowest 48 atoms held, in a cell of 1.24 nm² by 25 Å, with a dipole correction. Its k-mesh is 2×2 shifted for structures and 3×3 for energies, which are extrapolated from a Gaussian smearing of 0.2 eV. Each energy had a search for lower electronic states. rev-vdW-DF2's also tested for a magnet, and the other methods have spin only where it found one. Wavenumbers are with the slab held still, so by the reduced mass the stretch of a bond to one of its atoms is too low, by up to about half where that atom is much the lighter. Reactants and products are each at their lowest found, and apart, from runs that aren't among those timed here. Atoms count as bonded within 1.22 times the sum of their covalent radii plus 0.1 Å, and hollows of different stacking aren't told apart.", "search": "The learned potential PET-MAD began 32 scans, and refined the lowest. Another learned potential climbed from 32 copies of the lowest tops. DFT tried 2 of the lowest paths, and a lower one may exist. Moves between sites and conformers are taken to be faster than the step. One calculator jumped between all these structures, which is the likely cause of any warning on its trajectory's energy.", "known_errors": ["Against 15 barriers of small molecules on Ru, Rh, Ir and NiAl, derived from measurements (three are those of functionals that match molecular beams, one of them RPBE), the mean absolute error was 0.41 eV (46% of the mean size) in rev-vdW-DF2, 0.50 (55%) in r²SCAN+rVV10, 0.35 (39%) in optB88-vdW and 0.16 (18%) in RPBE. On average rev-vdW-DF2 put the 7 from the gas 0.56 eV (77%) too low, the 5 splittings on the surface 0.29 eV (31%) too low and the 3 recombinations 0.28 eV (22%) too high. In rev-vdW-DF2, 29 differences between them of over 0.2 eV (0.87 on average) were 58% off, and 86% had the right sign. So rev-vdW-DF2 missed our pass mark (0.2 eV and 25%, with differences under 50% off and 85% right in sign). RPBE met it. Trends between faces are barely tested. No measured case had a halogen, a precursor or a large ligand, or was on Mo or a silicide.", "In all 26 whole reactions that were checked against tabulated enthalpies (of metal halides, carbonyls and RuO₄), all four methods put the way from the gaseous precursor to the film too far uphill, by a mean 1.6 to 1.9 eV a molecule (47% to 57% of the mean size). Their spread doesn't show this error, and how it's shared among the steps is unknown.", "A random 162 steps were searched again on PET-MAD alone, about three times as hard and from another seed. In rev-vdW-DF2 its top was over 0.1 eV lower (about 14% of a typical barrier) in 24, and that much higher in 11. Only 10 of the lower ones were converged saddles that lead to the products, and those were at most 0.5 eV lower.", "As a test of the program alone, VASP made r²SCAN+rVV10 single points on the same structures for 1099 steps of smaller fragments without spin. Its barriers differed from our DFT code's by a mean 0.004 eV (0.6% of their mean size), and by at most 0.03."], "outcome": "The top is a saddle that was converged on DFT's forces, with a negative curvature along its mode. DFT relaxations from its two sides gave the structures before and after it. Those could stop at 0.05 eV/Å, so either may be a shelf and no true minimum. It's the highest point of a path of several stages, not all of which DFT followed.", "top_above_the_reactants_eV": {"rev-vdW-DF2": 2.93, "r²SCAN+rVV10": 3.19, "optB88-vdW": 2.92, "RPBE": 3.04, "range": "0.27 eV, 9% of their mean size (0.27 eV without RPBE)"}, "reaction_energy_eV": {"rev-vdW-DF2": 2.03, "r²SCAN+rVV10": 2.23, "optB88-vdW": 1.95, "RPBE": 2.06, "range": "0.28 eV, 14% of their mean size (0.28 eV without RPBE)", "signs": "agree"}, "rates": {"about": "By transition-state theory, at kT/h over the highest in free energy of the top and the two sides, with no tunnelling, diffusion or count of equivalent paths. Where two fragments meet, a constant is per site, and is to be multiplied by both coverages. The adsorbate's atoms vibrate harmonically on a rigid slab, with imaginary modes and those under 50 cm⁻¹ raised to that, which understates the entropy of what is loosely bound.", "°C": [200, 300, 400], "forward": {"rev-vdW-DF2_zero_point_change_to_the_top_eV": -0.14, "rev-vdW-DF2_prefactor_over_the_top_at_300_°C_per_s": "3.1e+12", "log10_rate_constant_per_s": {"rev-vdW-DF2": [-17.3, -12.1, -8.4], "r²SCAN+rVV10": [-20.1, -14.4, -10.3], "optB88-vdW": [-17.2, -12.0, -8.3], "RPBE": [-18.5, -13.0, -9.2], "range": [2.9, 2.4, 2.0], "range_without_RPBE": [2.9, 2.4, 2.0]}}, "backward": {"rev-vdW-DF2_zero_point_change_to_the_top_eV": -0.22, "rev-vdW-DF2_prefactor_over_the_top_at_300_°C_per_s": "1.9e+13", "log10_rate_constant_per_s": {"rev-vdW-DF2": [6.0, 7.3, 8.3], "r²SCAN+rVV10": [5.3, 6.8, 7.9], "optB88-vdW": [5.2, 6.7, 7.8], "RPBE": [5.0, 6.6, 7.7], "range": [1.0, 0.7, 0.6], "range_without_RPBE": [0.8, 0.6, 0.5]}}}, "in_rev-vdW-DF2": {"apart": {"Mo(Cp)*": "Mo to 2 Mo and 5 Si", "H*": "H to 1 Si", "Mo*": "Mo to 2 Mo and 5 Si", "CpH*": "C to 1 Si (×2)"}, "along_the_path": {"before": {"eV_against_the_top_on_the_structures_mesh": -0.87, "parting_Mo1–C8_Å": 2.39, "forming_C2–H12_Å": 3.13, "bonded": "Mo to 2 Mo and 5 Si; C to 1 Si; H to 1 Si"}, "top": {"eV_against_the_top_on_the_structures_mesh": 0.0, "parting_Mo1–C8_Å": 2.27, "forming_C2–H12_Å": 1.58, "bonded": "Mo to 2 Mo and 5 Si; C to 1 Si; H to 1 Si"}, "after": {"eV_against_the_top_on_the_structures_mesh": -0.93, "parting_Mo1–C8_Å": 2.27, "forming_C2–H12_Å": 1.1, "bonded": "Mo to 2 Mo and 5 Si; C to 1 Si"}}, "at_the_top": {"bonds_to_the_slab_Å": {"Mo1–Si(s)": [2.48, 2.53, 2.58, 2.61, 2.62], "Mo1–Mo(s)": [3.19, 3.2], "C4–Si(s)": [2.05], "H12–Si(s)": [1.67]}, "own_bonds_Å": {"C2–C4": 1.52, "Mo1–C6": 2.48, "C4–C6": 1.51, "Mo1–C8": 2.27, "C6–C8": 1.42, "C2–C10": 1.42, "C8–C10": 1.42}, "bader_charge_e": -0.58, "bader_charges_e": {"Mo1": 0.42, "C2": -0.05, "C4": -0.47, "C6": -0.13, "C8": -0.19, "C10": -0.07}, "work_function_eV": {"clean": 4.58, "with_it": 3.94}, "d_band_centre_of_the_bonded_atoms_when_clean_eV": -0.28, "largest_move_of_a_slab_atom_Å": 0.33, "wavenumbers_cm-1": "1014i 84 125 159 176 189 194 212 257 368 541 606 686 723 742 766 794 824 853 894 937 967 1021 1039 1047 1167 1221 1294 1320 1376 1403 2891 3044 3055 3117 3128", "structure_Å": "Mo1 0.00 0.00 0.78; C2 2.18 1.92 2.54; H3 3.07 2.32 3.02; C4 1.08 2.86 2.08; H5 1.03 3.74 2.76; C6 -0.17 2.01 2.21; H7 -1.16 2.46 2.18; C8 0.15 0.81 2.89; H9 -0.56 0.13 3.37; C10 1.57 0.71 2.99; H11 2.11 -0.12 3.44; H12 3.22 1.38 1.47; Si(s) -0.04 -0.05 -1.80; Mo(s) 2.41 -0.83 -1.15; Mo(s) -0.79 2.37 -1.21; Si(s) -1.60 -1.66 -0.46; Si(s) 1.54 1.45 -0.52; Si(s) 0.84 -2.38 0.10; Si(s) -2.30 0.74 0.01; Si(s) 1.17 3.70 0.21; Si(s) 4.01 0.90 0.08"}}, "run_times": ["a search for a fragment's poses with the learned potential PET-MAD (95 atoms): 625 s on 16 vCPUs (AMD EPYC).", "a search for a step's saddles with the learned potential PET-MAD (96 atoms): 2,621 s on 16 vCPUs (Intel Xeon).", "rev-vdW-DF2 search for a saddle and its ends in our DFT code, with the learned potential PET-MAD choosing the steps (96 atoms): 967 s on 16 vCPUs (AMD EPYC).", "rev-vdW-DF2 relaxation of a slab in our DFT code (84 atoms): 23 s on 16 vCPUs (AMD EPYC).", "rev-vdW-DF2 single point on a slab in our DFT code, with a search for lower electronic states, 3 runs (84 to 96 atoms): 16 to 231 s each on 16 vCPUs (AMD EPYC).", "r²SCAN+rVV10 single point on a slab in our DFT code, with a search for lower electronic states, 2 runs (84 to 96 atoms): 92 to 122 s each on 16 vCPUs (AMD EPYC).", "optB88-vdW single point on a slab in our DFT code, with a search for lower electronic states, 2 runs (84 to 96 atoms): 29 to 50 s each on 16 vCPUs (AMD EPYC).", "RPBE single point on a slab in our DFT code, with a search for lower electronic states, 2 runs (84 to 96 atoms): 41 to 52 s each on 16 vCPUs (AMD EPYC, Intel Xeon).", "searches for saddles and their ends with a learned potential, and not DFT (96 atoms): 36 s on one shared H100.", "rev-vdW-DF2 force constants of an adsorbate by finite differences in our DFT code, 2 runs (96 atoms): 481 to 509 s each on 16 vCPUs (AMD EPYC)."]}